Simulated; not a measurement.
{"formula": "CrPS4", "space_group": "C2/m", "property": "lattice thermal conductivity", "of": {"temperature_K": 300}, "method": {"name": "the phonons' Boltzmann equation with three-phonon, four-phonon and isotope scattering but none by spins, and wave-like tunnelling between branches, on forces from r²SCAN+rVV10", "program": "The DFT code, phono3py 4.13 and FourPhonon 1.3, with our own scripts for the force constants", "known_error": "In our test of r²SCAN+rVV10 near 300 K on 14 crystals of layers or chains, and none of molecules, it was typically a factor of 1.4 from the measured value, and mostly too high. None of those was a metal or a magnet, or held hydrogen."}, "notes": ["The crystal is taken as perfectly ordered, and any mixing of its elements on one kind of site, as in a solid solution, would usually lower the conductivity, and greatly if their masses differ widely.", "The conductivity is a mean over directions, for the perfect lattice as it is at 0 K, whether or not that survives to this temperature.", "The force constants were fitted to the forces in 58 randomly displaced supercells, with Born charges found by perturbation theory with PBEsol+U, on the crystal as relaxed in that, with a U of 2.8 eV on Cr.", "Across weak bonds the value is the least sure: in three layered crystals, other random supercells moved it by 11 to 24%, and the ratio of the best direction to the worst by up to 37%.", "The forces are those of the antiferromagnetic state that was calculated, at 0 K. Heat that the spins carry is left out, and so is their scattering of phonons. That scattering would lower the lattice's part, above all where the spins are disordered. In our test at 300 K, MnF₂, MnO and MnTe, and NiO and Fe₂O₃ with a U, came out at 0.7 to 1.4 times their measured conductivities, but Cr₂O₃ at 3.4 times.", "The strongest bonds set the cubic forces' share, which says little of a loosely held atom.", "The carriers' medians are weighted by the heat that each mode carries, and that of the free path needn't be the product of the other two. These medians follow whichever modes still carry the heat, so more scattering can raise them.", "The carriers' speed along a direction is only its part that way, and the figures that name no direction are of the mean.", "Branches are counted from the lowest at each wavevector.", "The phonons' mesh has 810 wavevectors, and a listed mode's share of the heat is that of all its equivalent wavevectors together. The modes nearest Γ also stand for the longer waves that the mesh misses, so their shares, and those of the lowest frequencies, depend on the mesh.", "Tunnelling between branches is in the conductivity, and is left out of the shares of the heat and of the medians.", "The grains' walls are taken to scatter every phonon. The values by axis within one grain have the bulk crystal's tunnelling.", "An element's sites are numbered in the order in which the structure lists them.", "The heat capacity and the diffusivity too are the vibrations' alone.", "Wavevectors q are in the reciprocal axes of the conventional cell.", "The remaining notes are on the crystal's structure and ground state.", "Without a U, the gap in r²SCAN+rVV10 of a compound with moments on an open d shell can be several times too narrow.", "r²SCAN+rVV10 can choose the wrong magnetic order, or give one to a crystal that really has none."], "structure": {"cell": {"a": 10.879, "b": 7.267, "c": 6.15, "beta": 92.06}, "sites": [["Cr", "4g", 0, 0.2453, 0], ["P", "4i", 0.2024, 0, 0.8359], ["S", "4i", 0.1294, 0, 0.1457], ["S", "4i", 0.3935, 0, 0.8097], ["S", "8j", 0.1343, 0.2335, 0.7013]], "relaxed_in": "r²SCAN+rVV10", "starting_structure": "a measured one from the Crystallography Open Database"}, "values": {"conductivity_W_per_m_K": 11, "conductivity_by_axis_W_per_m_K": {"a": 18, "b": 12, "c": 1.9}, "principal_conductivities_W_per_m_K": [1.9, 12, 18], "isotopically_pure_conductivity_W_per_m_K": 11, "conductivity_in_100_nm_grains_W_per_m_K": 5.6, "conductivity_by_axis_within_one_100_nm_grain_W_per_m_K": {"a": 9.7, "b": 6.2, "c": 0.98}, "frequency_below_which_heat_is_carried_in_100_nm_grains_cm-1": {"50%": 69, "90%": 204}, "percent_of_heat_by_the_lowest_three_branches_in_100_nm_grains": 72, "lattice_thermal_diffusivity_mm2_per_s": 6.1, "isochoric_heat_capacity_MJ_per_m3_K": 1.72, "heat_carriers": {"median_free_path_nm": 80, "median_speed_km_per_s": 3.0, "median_lifetime_ps": 26, "percent_of_heat_capacity_that_carries_half_the_heat": 1.4}, "heat_carriers_along_the_best_direction": {"median_speed_km_per_s": 3.0, "median_lifetime_ps": 24, "percent_of_heat_capacity_that_carries_half_the_heat": 0.88}, "heat_carriers_along_the_worst_direction": {"median_speed_km_per_s": 1.6, "median_lifetime_ps": 39, "percent_of_heat_capacity_that_carries_half_the_heat": 0.19}, "frequency_below_which_heat_is_carried_cm-1": {"50%": 54, "90%": 145}, "percent_of_heat_by_frequency_cm-1": {"0 to 50": 40, "50 to 75": 33, "75 to 100": 11, "100 to 125": 3, "125 to 150": 4, "150 to 175": 2, "175 to 200": 1, "200 to 225": 1, "over 225": 4}, "percent_of_heat_by_branch": {"1": 22, "2": 32, "3": 30, "4": 1, "5": 1, "6": 2, "7 to 36": 12}, "modes_that_carry_the_most_heat": [{"branch": 3, "at": "q = (1/5, 0, 0)", "equivalent_wavevectors": 2, "frequency_cm-1": 40, "speed_km_per_s": 6.3, "lifetime_ps": 89, "percent_of_heat": 3.0}, {"branch": 3, "at": "q = (0, 1/9, 0)", "equivalent_wavevectors": 2, "frequency_cm-1": 27, "speed_km_per_s": 5.2, "lifetime_ps": 140, "percent_of_heat": 2.5}, {"branch": 2, "at": "q = (1/5, 1/9, 0)", "equivalent_wavevectors": 4, "frequency_cm-1": 27, "speed_km_per_s": 3.5, "lifetime_ps": 140, "percent_of_heat": 2.3}, {"branch": 3, "at": "q = (0, 1/9, 1/9)", "equivalent_wavevectors": 4, "frequency_cm-1": 30, "speed_km_per_s": 4.6, "lifetime_ps": 79, "percent_of_heat": 2.2}, {"branch": 3, "at": "q = (1/5, 0, −1/9)", "equivalent_wavevectors": 2, "frequency_cm-1": 42, "speed_km_per_s": 5.8, "lifetime_ps": 70, "percent_of_heat": 1.7}, {"branch": 3, "at": "q = (1/5, 1/9, 0)", "equivalent_wavevectors": 4, "frequency_cm-1": 51, "speed_km_per_s": 6.0, "lifetime_ps": 33, "percent_of_heat": 1.6}, {"branch": 3, "at": "q = (1/5, 1/9, −1/9)", "equivalent_wavevectors": 4, "frequency_cm-1": 52, "speed_km_per_s": 5.8, "lifetime_ps": 34, "percent_of_heat": 1.4}, {"branch": 2, "at": "q = (1/5, 1/9, 1/9)", "equivalent_wavevectors": 4, "frequency_cm-1": 29, "speed_km_per_s": 3.3, "lifetime_ps": 97, "percent_of_heat": 1.2}], "heat_capacity_weighted_anharmonic_linewidth_percent_of_frequency": 0.58, "cubic_forces_at_classical_thermal_displacements_percent_of_harmonic": 15, "four_phonon_percent_of_heat_carrying_phonons_scattering": 6, "tunnelling_percent_of_conductivity": 1}, "ground_state": {"method": "r²SCAN+rVV10", "program": "dft", "energy_above_hull_meV_per_atom": 0, "magnetic_order": "antiferromagnetic"}, "notes_on_the_results": {"notes": ["The direction of the lowest principal value lies 1° from the normal to a and b.", "The conductivity would be 7% higher without four-phonon scattering, and 5% lower in the relaxation-time approximation.", "Our own correction for the longest sound waves, which phono3py's mesh samples poorly, gives 10% of the conductivity.", "By the fitted force constants, the lowest optical mode at Γ is 87 cm⁻¹, with 85% of its kinetic energy on S (73% on S3) and 15% on Cr; and the lowest mode of the waves that double the cell, at q = (0, 0, 1/2), is 29 cm⁻¹, moving the atoms mostly along b, with 61% of its kinetic energy on S (32% on S3 and 15% on S1), 25% on Cr and 14% on P. Under 40 cm⁻¹ the fit can be off by tens of cm⁻¹, and can hide a weak instability.", "A separate calculation of its harmonic spectrum, by frozen waves, found no imaginary mode at its own wavevectors.", "The remaining notes are on the crystal's structure and ground state.", "The crystal's relaxation began in space group C2 with 12 atoms in the primitive cell, and ended within 0.03 Å of the higher symmetry of space group C2/m."]}, "run_times": {"this_property": ["Drawing of randomly displaced supercells: 2 s on 4 vCPUs (Intel Xeon).", "r²SCAN+rVV10 single point, 62 runs (spin-polarised): from 23 s (72 atoms, 6 k-points) to 95 s (120 atoms, 6 k-points) on 16 vCPUs, summing to 50 min.", "PBEsol+U single point (24 atoms, 24 k-points, spin-polarised): 20 s on 4 vCPUs (AMD EPYC).", "PBEsol+U relaxation, 2 runs (24 atoms, spin-polarised): 22 s (24 k-points, 9 steps) and 22 s (96 k-points, 2 steps) on 16 vCPUs (AMD EPYC).", "PBEsol+U single point with band energies, 2 runs (24 atoms, 96 k-points, spin-polarised): 33 s (bands at 27 k-points) and 53 s (bands at 51 k-points) on 16 vCPUs (AMD EPYC).", "PBEsol+U DFPT permittivity and Born charges with their ground state (24 atoms, 50 k-points, 256-point k-mesh for the field's response in a reduced basis, spin-polarised): 10 min on 16 vCPUs (AMD EPYC).", "phono3py and FourPhonon, phonon Boltzmann transport with three-phonon scattering and randomly sampled four-phonon processes, after a fit of force constants to given forces (12 atoms, 810 three-phonon q-points): 6.5 min on 16 vCPUs (AMD EPYC).", "Together these used 18 vCPU-hours."]}}